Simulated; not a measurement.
{"formula": "Ca5UN4", "space_group": "C2/m", "property": "magnetic ground state among collinear orders", "method": {"name": "r²SCAN", "program": "dft", "known_error": "On compounds of Ce, Yb and the actinides in our tests, it told rightly whether a magnet has a net moment or is an antiferromagnet in 29 of 41, and gave moments to 30 of 43 that have no magnetic order. Its competing phases and elements may have used any of our builds. Put on one zero, their energies agreed within 0.13 meV per atom in nine of ten, but about one magnetic run in fifty ended in another state."}, "notes": ["The moments are spins alone, and a site's is that within a sphere whose radius is about 0.4 of its atom's shortest bond.", "A label such as N1 counts that element's sites, in the structure's order.", "The values with spin–orbit coupling rest on a further run, with no atom moved and the spins started along c. All the others leave it out. A small change in an actinide's spin doesn't show that the coupling matters little.", "A partly filled 5f shell has several states in r²SCAN, and a calculation can end in one that is up to 0.1 eV per atom above the lowest, with another gap and another ranking of the magnetic orders. In our tests against measurement, r²SCAN bound U₂N₃ too strongly, by 0.12 to 0.15 eV per atom, though it had UN's formation energy right.", "The moments on uranium are the spins alone, without the orbital moment, which opposes the spin and is usually as large or larger. The real moments on uranium, and their order, may be quite different, or they may vanish.", "The fillings of the 5f orbitals in these states weren't compared, so some of the difference between them may not be a coupling of the spins.", "r²SCAN puts the filled 5f levels of uranium too high and the empty ones too low, so the real gap may be much wider than r²SCAN's."], "caution": "Some of these results are doubtful; see the notes after them.", "structure": {"cell": {"a": 15.274, "b": 3.559, "c": 7.201, "beta": 102.68}, "sites": [["Ca", "2a", 0, 0, 0], ["Ca", "4i", 0.3339, 0, 0.6467], ["Ca", "4i", 0.3379, 0, 0.196], ["U", "2c", 0, 0, 0.5], ["N", "4i", 0.1502, 0, 0.5697], ["N", "4i", 0.5, 0, 0.283]], "relaxed_in": "r²SCAN", "starting_structure": "a calculated one from the Alexandria database"}, "values": {"magnetic_order": "antiferromagnetic", "kind_of_order_is_decided_in_this_method": true, "net_moment_μB_per_formula_unit": 0.0, "site_moments_μB": {"U": [0.92, -0.92], "N1": [0.04, -0.04], "N2": [0.05, -0.05, 0.0]}, "with_spin_orbit": {"sizes_of_spin_moments_μB": {"U": 0.83}}, "without_it_on_the_same_k_points": {"sizes_of_spin_moments_μB": {"U": 0.92}}, "list_of_orders": [{"order": "the ground state's order (spins opposed in half of the U–U pairs at 3.56 Å, all at 7.13 Å, none at 7.16 Å and 3/4 at 7.86 Å)", "energy_meV_per_magnetic_atom": -82}, {"order": "spins opposed in half of the U–U pairs at 3.56 Å, all at 7.13 Å, all at 7.16 Å and 1/4 at 7.86 Å", "energy_meV_per_magnetic_atom": -69}, {"order": "spins opposed in all of the U–U pairs at 3.56 Å, none at 7.13 Å, none at 7.16 Å and half at 7.86 Å", "energy_meV_per_magnetic_atom": -13.1}, {"order": "spins opposed in none of the U–U pairs at 3.56 Å, none at 7.13 Å, all at 7.16 Å and all at 7.86 Å", "energy_meV_per_magnetic_atom": -10.4}, {"order": "parallel spins", "energy_meV_per_magnetic_atom": 0}]}, "ground_state": {"method": "r²SCAN", "program": "dft", "energy_above_hull_meV_per_atom": 37}, "notes_on_the_results": {"notes": ["By their coarse meshes of k-points, the list's energies can be several meV off.", "Spins are opposed in half of the U–U pairs at 3.56 Å.", "This is the lowest state found from nine collinear starts. The list's distances and energies, per U, are from rougher runs with fewer k-points, on the structure relaxed from parallel spins. With the two compared states relaxed and with the full k-points, this state lies 82 meV per U below the state whose large U spins are parallel. The list leaves out further states, from −7.5 up. In the list, the states at −13.1, −10.4 and 0 are metals.", "In its magnetic order, a distortion shifts atoms by up to 0.02 Å, which is averaged out in the structure that is given.", "The ground state's band edges weren't searched for again with spin–orbit coupling, so its gap with that may be too wide."]}}